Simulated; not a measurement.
{"formula": "La4MgSi3O13", "space_group": "P6_3", "property": "spin–orbit splittings at the band edges", "method": {"name": "r²SCAN with spin–orbit coupling", "program": "dft", "known_error": "In our tests on 11 semiconductors with no atom heavier than tellurium, r²SCAN's split-off energies were typically 5% under the measured ones (in Carrier and Wei, arXiv:cond-mat/0403409), while its gaps are usually too narrow, and its spin splittings have had only one test against measurement (Sakano et al., arXiv:1205.3005)."}, "notes": ["The bands, and so the gap, were made self-consistent with spin–orbit coupling, with no atom moved.", "The remaining notes are on the crystal's structure and ground state.", "The gap in r²SCAN is typically 20 to 30% too narrow, by our tests."], "values": {"r²SCAN_gap_without_the_coupling_eV": 5.22, "r²SCAN_gap_with_the_coupling_eV": 5.23, "valence_top_at": "M", "conduction_bottom_at": "Γ", "valence_spin_splitting_meV": 0, "valence_spin_splitting_coefficient_α_eV_Å": "under 0.05", "conduction_spin_splitting_meV": 0, "conduction_spin_splitting_coefficient_α_eV_Å": "under 0.05"}, "structure": {"cell": {"a": 9.561, "c": 6.989}, "sites": [["La", "2b", "1/3", "2/3", 0], ["La", "6c", 0.015, 0.244, 0.2535], ["Mg", "2b", "1/3", "2/3", 0.4952], ["Si", "6c", 0.0284, 0.4059, 0.7567], ["O", "2a", 0, 0, 0.3274], ["O", "6c", 0.0488, 0.2926, 0.5963], ["O", "6c", 0.1117, 0.38, 0.948], ["O", "6c", 0.1349, 0.5971, 0.707], ["O", "6c", 0.1631, 0.6615, 0.2866]], "relaxed_in": "r²SCAN", "starting_structure": "a guess, made by putting other elements into another crystal's structure, and relaxing or resizing it with learned potentials"}, "ground_state": {"method": "r²SCAN", "program": "dft", "energy_above_hull_meV_per_atom": 0, "magnetic_order": "none"}, "notes_on_the_results": {"notes": ["Without the coupling, neither edge is a threefold level that lies clear of the other bands, so no split-off energy is given.", "Spins at the valence edge: the band's two branches lie within 1 meV of each other. Near M they have no splitting that is linear in k, or one with a coefficient under 0.05 eV Å. The fit gives about 0.013, which is too small to be resolved here.", "Spins at the conduction edge: the band's two branches lie within 1 meV of each other. Near Γ they have no splitting that is linear in k, or one with a coefficient under 0.05 eV Å. The fit gives about 0.008, which is too small to be resolved here."]}, "run_times": {"this_property": ["r²SCAN+SOC single point with band energies (42 atoms, 36 k-points, with a search for the band edges over many further k-points): 2.8 min on 16 vCPUs (AMD EPYC)."]}}